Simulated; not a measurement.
{"formula": "Nb2PtSe6", "space_group": "C2/m", "property": "relaxed structure and formation energy", "method": {"name": "r²SCAN+rVV10", "program": "dft", "known_error": "On layered crystals in our tests, it missed measured formation enthalpies by 0.08 eV per atom and volumes by 1.9% on average. Its competing phases and elements may have used any of our builds. Put on one zero, their energies agreed within 0.13 meV per atom in nine of ten, but about one magnetic run in fifty ended in another state."}, "notes": ["A learned potential took the relaxation's first steps, and DFT finished it. No distortion of lower symmetry was looked for, except any that an order of spins or orbitals brings, so the crystal may be unstable against one.", "The values with spin–orbit coupling rest on a further run, with no atom moved and the spins started along c. All the others leave it out.", "The hull is built from a list of measured and predicted phases of these elements, in the same method. Most of those were relaxed by a learned potential and then loosely by DFT, which in a few left the potential's cell as it was.", "In our tests the cohesive energies of 22 transition metals missed by 0.4 eV per atom on average, and a compound carries its elements' errors in proportion.", "The states at the Fermi level are averaged over about 0.1 eV.", "A label such as Se1 counts that element's sites, in the structure's order.", "The formation energy is relative to fcc Pt, bcc Nb and trigonal Se."], "caution": "Some of these results are doubtful; see the notes after them.", "structure": {"cell": {"a": 13.442, "b": 3.565, "c": 8.681, "beta": 105.68}, "sites": [["Pt", "2a", 0, 0, 0], ["Nb", "4i", 0.3165, 0, 0.6427], ["Se", "4i", 0.0337, 0, 0.3], ["Se", "4i", 0.3206, 0, 0.3471], ["Se", "4i", 0.3642, 0, 0.9622]], "relaxed_in": "r²SCAN+rVV10", "before_relaxation": {"source": "a calculated one from the Alexandria database", "space_group": "C2/m", "cell": {"a": 13.993, "b": 3.567, "c": 8.934, "beta": 107.78}, "sites": [["Pt", "2a", 0, 0, 0], ["Nb", "4i", 0.3161, 0, 0.6422], ["Se", "4i", 0.0364, 0, 0.297], ["Se", "4i", 0.3185, 0, 0.3522], ["Se", "4i", 0.3662, 0, 0.9573]]}}, "values": {"formation_energy_eV_per_atom": -0.742, "energy_above_hull_meV_per_atom": 78, "cohesive_energy_eV_per_atom": 4.73, "band_gap_eV": 0.0, "states_at_fermi_level_per_eV_per_atom": 0.34, "unenhanced_sommerfeld_coefficient_mJ_per_K2_per_mol_of_atoms": 0.81, "density_g_per_cm3": 7.09, "volume_Å3_per_atom": 22.25, "magnetic_order": "antiferromagnetic", "kind_of_order_is_decided_in_this_method": true, "net_moment_μB_per_formula_unit": 0.0, "formation_energy_with_spin_orbit_eV_per_atom": -0.74, "band_gap_with_spin_orbit_eV": 0.0, "states_at_fermi_level_with_spin_orbit_per_eV_per_atom": 0.35, "dimensions_of_bonding": 2, "is_polar": false, "nearest_neighbours_Å": {"Pt–Se": 2.51, "Nb–Se": 2.58}, "neighbours": {"Pt": "6 Se (4 at 2.51 and 2 at 2.52 Å) [PtSe₆ octahedron, angles 87 to 93°]", "Nb": "6 Se (3 at 2.58, 2 at 2.63 and 1 at 2.67 Å) and 2 Nb at 3.18 Å [NbSe₆ octahedron, angles 81 to 104°]", "Se1": "1 Pt at 2.52 Å and 2 Nb at 2.63 Å", "Se2": "3 Nb at 2.58 Å", "Se3": "2 Pt at 2.51 Å and 1 Nb at 2.67 Å"}, "shortest_distances_of_other_pairs_Å": {"Pt–Pt": 3.56, "Pt–Nb": 3.84}, "lowest_mixture_of_other_formulas": [{"formula": "NbSe2", "space_group": "P6_3/mmc", "share_of_atoms": 0.667, "formation_energy_eV_per_atom": -1.009, "structure_is_from": "the Materials Project"}, {"formula": "PtSe2", "space_group": "P-3m1", "share_of_atoms": 0.333, "formation_energy_eV_per_atom": -0.443, "structure_is_from": "the Materials Project"}], "energy_above_that_mixture_meV_per_atom": 78}, "notes_on_the_results": {"notes": ["Through its 6 Se, Pt shares edges with 2 Pt and 4 Nb. Through its 6 Se, Nb shares edges with 2 Pt and 4 Nb.", "The strongest bonds, judged by their lengths, form layers, and the shortest contact between those is Se–Se at 3.49 Å.", "Another structure of this formula, one from OQMD in space group C2/m too but with its atoms arranged differently, lies 72 meV per atom below the crystal. That structure has a formation energy of −0.814 eV per atom and 22.2 Å³ per atom, and is listed with 9 atoms in its primitive cell. On its own mesh of k-points, that structure's gap is zero in r²SCAN+rVV10.", "DFT often gives a metal weak moments that the real one lacks, so this one's may not be real.", "In its magnetic order, a distortion shifts atoms by up to 0.02 Å, which is averaged out in the structure that is given."]}, "run_times": {"relaxation_and_ground_state": ["The learned potential PET-MAD, first guess at the structure, which DFT may not use (9 atoms): 12 s on 4 vCPUs (AMD EPYC).", "r²SCAN+rVV10 single point, 2 runs (9 atoms): 15 s (180 k-points, light settings) and 19 s (60 k-points, spin-polarised) on 4 vCPUs (Intel Xeon).", "r²SCAN+rVV10 single point, 14 runs (spin-polarised, light settings): from 12 s (9 atoms, 180 k-points) to 1.8 min (18 atoms, 96 k-points) on 16 vCPUs, summing to 8.4 min.", "r²SCAN+rVV10 relaxation, 4 runs (spin-polarised): from 44 s (9 atoms, 480 k-points, 5 steps) to 4.6 min (18 atoms, 120 k-points, 8 steps) on 16 vCPUs, summing to 8.8 min.", "r²SCAN+rVV10 single point (18 atoms, 100 k-points, spin-polarised, light settings): 82 s on 16 vCPUs (Intel Xeon).", "r²SCAN+rVV10 single point with band energies (18 atoms, 240 k-points, bands at 304 k-points, spin-polarised): 5.7 min on 16 vCPUs (Intel Xeon).", "r²SCAN+rVV10 single point with density of states (18 atoms, 60 k-points, 480-point k-mesh for the density of states, spin-polarised): 60 s on 16 vCPUs (Intel Xeon).", "r²SCAN+rVV10+SOC single point with density of states (18 atoms, 60 k-points, 480-point k-mesh for the density of states): 5.5 min on 16 vCPUs (Intel Xeon).", "Together these used 8.3 vCPU-hours."]}}